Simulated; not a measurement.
{"formula": "CaIn2O4", "space_group": "Fd-3m", "property": "Seebeck coefficient against doping and temperature", "of": {"carriers": "holes"}, "method": {"name": "Boltzmann equation at a constant relaxation time, on r²SCAN's bands with spin–orbit coupling", "program": "The DFT code and BoltzTraP2 26.3.1"}, "notes": ["BoltzTraP2 interpolated the bands from 43 k-points that symmetry leaves distinct, and misses further points near the edges by about 3 meV.", "Each mass is that of one parabolic band with as many holes and the same conductivity or Seebeck coefficient.", "While one sign of carrier conducts, the coefficient depends on how the relaxation time changes with energy, and not on its length. The second set of values has scattering in proportion to the density of states, which in doped crystals missed measurements by more, nearly always falling short, and sometimes had the wrong sign.", "Doping only moves the Fermi level in the static crystal's bands, which is crude at 10²¹ per cm³. Phonon drag and polarons are left out, and whether the crystal can be so doped or so heated isn't calculated.", "The remaining notes are on the crystal's structure and ground state.", "The gap in r²SCAN is typically 20 to 30% too narrow, by our tests."], "caution": "Some of these results are doubtful; see the notes after them.", "values": {"net_doping_per_cm3": [1e+18, 1e+19, 1e+20, 1e+21], "seebeck_coefficient_microvolt_per_K": {"300 K": [811, 612, 416, 226], "600 K": [865, 667, 469, 270], "900 K": [889, 691, 492, 293]}, "seebeck_coefficient_with_scattering_by_density_of_states_microvolt_per_K": {"300 K": [705, 507, 314, 154], "600 K": [825, 626, 429, 237], "900 K": [866, 668, 469, 272]}, "conductivity_over_relaxation_time_1e18_per_ohm_m_s": {"300 K": [0.0079, 0.079, 0.79, 7.5], "600 K": [0.006, 0.06, 0.6, 5.8], "900 K": [0.0047, 0.047, 0.47, 4.5]}, "fermi_level_below_the_valence_band_top_eV": {"300 K": [-0.17, -0.11, -0.05, 0.02], "600 K": [-0.41, -0.29, -0.17, -0.04], "900 K": [-0.66, -0.48, -0.3, -0.12]}, "conductivity_mass_in_electron_masses": {"300 K": [3.6, 3.6, 3.6, 3.7], "600 K": [4.7, 4.7, 4.7, 4.8], "900 K": [6.0, 6.0, 6.0, 6.2]}, "seebeck_mass_in_electron_masses": {"300 K": [12, 12, 12, 12], "600 K": [8.9, 8.9, 8.9, 8.6], "900 K": [7.1, 7.1, 7.1, 6.9]}, "highest_power_factor_over_relaxation_time_1e10_W_per_m_K2_s": {"300 K": 38, "600 K": 42, "900 K": 39}, "doping_at_that_power_factor_per_cm3": {"300 K": 1e+21, "600 K": 1e+21, "900 K": 1e+21}, "seebeck_coefficient_at_that_power_factor_microvolt_per_K": {"300 K": 226, "600 K": 270, "900 K": 293}, "gap_of_these_bands_eV": 2.64}, "structure": {"origin_choice": 2, "cell": {"a": 9.28}, "sites": [["Ca", "8a", 0.125, 0.125, 0.125], ["In", "16d", 0.5, 0.5, 0.5], ["O", "32e", 0.264, 0.264, 0.264]], "relaxed_in": "r²SCAN", "starting_structure": "a calculated one from the Materials Project"}, "ground_state": {"method": "r²SCAN", "program": "dft", "energy_above_hull_meV_per_atom": 16, "magnetic_order": "none"}, "notes_on_the_results": {"notes": ["The bands have a gap of 2.64 eV, against a gap of 2.64 eV without spin–orbit coupling.", "Within 0.3 eV of their top, the valence bands have maxima at Γ (one valley, shared by 3 bands), at X (3 valleys, 0.16 eV lower), at Γ (one valley, shared by 2 bands, 0.19 eV lower) and at X (3 valleys, shared by 2 bands, 0.24 eV lower). Valleys with a barrier of under 15 meV between them count as one.", "The highest power factor is sought among the dopings of 10¹⁷ to 10²¹ per cm³ that give the coefficient the carriers' own sign, and leave the Fermi level within 0.5 eV of the gap. At 300, 600 and 900 K it is still rising at one of those limits.", "The remaining notes are on the crystal's structure and ground state.", "The crystal lies 16 meV per atom above another structure of this formula, one built by analogy with a form of SrIn₂O₄, in space group Pnma."], "on_the_method": {"known_error": "In our only tests with gaps over 1 eV in r²SCAN, on three oxides and TiCoSb, whose gaps reach 2.2 eV, it fell short of all 14 measured coefficients, typically by a third."}}, "run_times": {"this_property": ["r²SCAN+SOC single point with band energies, 3 runs (14 atoms, 4×4×4 k-mesh): from 8 s (bands at 10 k-points) to 19 s (bands at 45 k-points) on 16 vCPUs (AMD EPYC), summing to 39 s.", "BoltzTraP2, band interpolation and Boltzmann transport (14 atoms, 13 bands, 43 irreducible k-points): 7 s on 4 vCPUs (Intel Xeon).", "BoltzTraP2, band interpolation and search for valleys (14 atoms, 13 bands, 43 irreducible k-points): 3 s on 4 vCPUs (Intel Xeon).", "Together these used 11 vCPU-minutes."]}}